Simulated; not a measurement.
{"formula": "LaZn", "space_group": "Cmcm", "property": "electric field gradients and quadrupole couplings", "method": {"name": "r²SCAN", "program": "dft", "known_error": "These runs use the DFT code's usual PAW data, as the ground state did."}, "notes": ["The gradients are for atoms at rest. Vzz is the tensor's principal value of largest size. A coupling is the size of eQVzz/h, for the isotope's tabulated quadrupole moment Q (Stone, IAEA, INDC(NDS)-0833, 2021).", "The gradients are those of the magnetic state, whose order, uneven filling of the orbitals or slight distortion can give a site a gradient or an asymmetry that the structure's symmetry forbids. Where it makes a site's atoms differ, the largest is given. An NQR line leaves out the hyperfine field of that order, which would split it."], "caution": "Some of these results are doubtful; see the notes after them.", "structure": {"cell": {"a": 3.829, "b": 12.353, "c": 4.553}, "sites": [["La", "4c", 0, 0.1508, 0.25], ["Zn", "4c", 0, 0.4405, 0.25]], "relaxed_in": "r²SCAN", "starting_structure": "a calculated one from the Alexandria database"}, "values": {"sites": {"La": {"Vzz_1e21_V_per_m2": 7.36, "asymmetry": 0.16, "Vzz_axis": "along a", "isotope": "139La", "quadrupole_coupling_size_MHz": 36.6, "highest_NQR_line_MHz": 7.83}, "Zn": {"Vzz_1e21_V_per_m2": 6.11, "asymmetry": 0.03, "isotope": "67Zn", "quadrupole_coupling_size_MHz": 18.0, "highest_NQR_line_MHz": 5.4}}}, "ground_state": {"method": "r²SCAN", "program": "dft", "energy_above_hull_meV_per_atom": 41, "magnetic_order": "ferromagnetic", "kind_of_order_is_decided_in_this_method": false}, "notes_on_the_results": {"notes": ["At Zn, a coarser mesh of k-points may change the gradient by up to a quarter, or by 0.04 × 10²¹ V/m² where it is small.", "The remaining notes are on the crystal's structure and ground state.", "The crystal lies 41 meV per atom above another structure of this formula, a measured one (COD 9008827) in space group Pm-3m.", "The magnetic order is undecided, since the lowest states are too close to rank with confidence. DFT often gives a metal weak moments that the real one lacks, so this one's may not be real."]}, "run_times": {"this_property": ["r²SCAN single point with electric field gradients (4 atoms, 9,438 k-points, spin-polarised): 6.5 min on 16 vCPUs (Intel Xeon).", "r²SCAN single point with electric field gradients on a coarser k-mesh as a check (4 atoms, 3,528 k-points, spin-polarised): 4.2 min on 4 vCPUs (Intel Xeon).", "Together these used 2.0 vCPU-hours."]}}